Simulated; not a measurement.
{"formula": "Ca4PdAg", "space_group": "P4/mcc", "property": "plasma frequency and Fermi velocity", "method": {"name": "r²SCAN", "program": "The DFT code and BoltzTraP2 26.3.1", "known_error": "In our tests on 28 metals, its plasma frequencies missed the measured ones by 13% in the median and were mostly too high, most of all in the magnets Fe and FeSn, at 1.7 and 2.6 times the measured."}, "notes": ["BoltzTraP2 interpolated the bands from 7220 irreducible k-points. The sums over the Fermi surface are at 300 K, without spin–orbit coupling. The plasma frequency is Drude's, unscreened. All electrons are taken to have one mean free path λ, which isn't calculated. Correlations that make electrons heavier are left out."], "structure": {"cell": {"a": 7.299, "c": 6.613}, "sites": [["Ca", "8m", 0.1709, 0.3103, 0], ["Pd", "2a", 0, 0, 0.25], ["Ag", "2c", 0.5, 0.5, 0.25]], "relaxed_in": "r²SCAN", "starting_structure": "a calculated one from the Alexandria database"}, "values": {"plasma_frequency_eV": 3.78, "rms_fermi_velocity_1e5_m_per_s": 4.99, "resistivity_times_mean_free_path_1e-16_ohm_m2": 18.8, "lowest_plasma_frequency_eV": 3.44, "highest_plasma_frequency_eV": 4.38, "resistivity_times_mean_free_path_along_best_axis_1e-16_ohm_m2": 14.7, "resistivity_times_mean_free_path_along_worst_axis_1e-16_ohm_m2": 21.9}, "ground_state": {"method": "r²SCAN", "program": "dft", "energy_above_hull_meV_per_atom": 33, "magnetic_order": "none"}, "notes_on_the_results": {"notes": ["The plasma frequency is 3.44 eV in the ab plane and 4.38 along c, with a root mean square of 3.78. On their own k-mesh, these sums have 0.65 states per eV and atom at the Fermi level.", "The resistivity times λ is 21.9 × 10⁻¹⁶ Ω m² in the ab plane and 14.7 along c, with a harmonic mean of 18.8."]}, "run_times": {"this_property": ["r²SCAN single point with band energies (12 atoms, 128 k-points, bands at 30 k-points): 24 s on 4 vCPUs (AMD EPYC).", "r²SCAN single point with band energies, 19 runs (12 atoms, 128 k-points): from 11 s (bands at 70 k-points) to 53 s (bands at 1,203 k-points) on 16 vCPUs, summing to 10 min.", "BoltzTraP2, band interpolation and Boltzmann transport, 6 runs (12 atoms): from 6 s (8 bands, 165 irreducible k-points) to 72 s (8 bands, 2,639 irreducible k-points) on 4 vCPUs (AMD EPYC), summing to 2.1 min.", "BoltzTraP2, band interpolation and Boltzmann transport (12 atoms, 8 bands, 7,220 irreducible k-points): 3.8 min on 32 vCPUs (AMD EPYC).", "Together these used 4.8 vCPU-hours."]}}